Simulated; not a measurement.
{"formula": "Ba2Mg2As2O", "space_group": "C2/m", "property": "Seebeck coefficient against doping and temperature", "of": {"carriers": "holes"}, "method": {"name": "Boltzmann equation at a constant relaxation time, on HSE06's bands with spin–orbit coupling, as our own script fitted them to its levels and r²SCAN's", "program": "The DFT code and BoltzTraP2 26.3.1", "known_error": "In our only tests with gaps over 1 eV in r²SCAN, on three oxides and TiCoSb, whose gaps reach 2.2 eV, it fell short of all 14 measured coefficients, typically by a third."}, "notes": ["BoltzTraP2 interpolated the bands from 416 k-points that symmetry leaves distinct, and misses further points near the edges by about 1 meV.", "Each mass is that of one parabolic band with as many holes and the same conductivity or Seebeck coefficient.", "The values without an axis are for grains of all orientations side by side. In so low a symmetry the axes are the conductivity's principal ones, which are found anew at each doping and temperature.", "While one sign of carrier conducts, the coefficient depends on how the relaxation time changes with energy, and not on its length. The second set of values has scattering in proportion to the density of states, which in doped crystals missed measurements by more, nearly always falling short, and sometimes had the wrong sign.", "The highest power factor is sought among the dopings of 10¹⁷ to 10²¹ per cm³ that give the coefficient the carriers' own sign, and leave the Fermi level within 0.5 eV of the gap.", "Doping only moves the Fermi level in the static crystal's bands, which is crude at 10²¹ per cm³. Phonon drag and polarons are left out, and whether the crystal can be so doped or so heated isn't calculated.", "The remaining notes are on the crystal's structure and ground state.", "The gap in r²SCAN is typically 20 to 30% too narrow, by our tests."], "structure": {"cell": {"a": 12.26, "b": 4.296, "c": 7.592, "beta": 122.08}, "sites": [["Ba", "4i", 0.4502, 0, 0.698], ["Mg", "4i", 0.181, 0, 0.0736], ["As", "4i", 0.189, 0, 0.723], ["O", "2a", 0, 0, 0]], "relaxed_in": "r²SCAN", "starting_structure": "a calculated one from the Open Quantum Materials Database"}, "values": {"net_doping_per_cm3": [1e+18, 1e+19, 1e+20, 1e+21], "seebeck_coefficient_microvolt_per_K": {"300 K": [598, 401, 214, 56], "600 K": [684, 486, 290, 111], "900 K": [737, 539, 342, 158]}, "seebeck_coefficient_with_scattering_by_density_of_states_microvolt_per_K": {"300 K": [478, 286, 131, 29], "600 K": [610, 413, 223, 63], "900 K": [673, 475, 279, 102]}, "seebeck_coefficient_by_axis_microvolt_per_K": {"best conducting": {"300 K": [621, 423, 227, 54], "600 K": [688, 490, 292, 105], "900 K": [733, 535, 337, 149]}, "second": {"300 K": [544, 350, 174, 48], "600 K": [657, 459, 266, 113], "900 K": [727, 529, 335, 193]}, "third": {"300 K": [584, 388, 207, 81], "600 K": [707, 509, 316, 146], "900 K": [774, 576, 378, 163]}}, "conductivity_over_relaxation_time_1e18_per_ohm_m_s": {"300 K": [0.033, 0.32, 3.1, 22], "600 K": [0.024, 0.24, 2.3, 18], "900 K": [0.019, 0.19, 1.8, 15]}, "conductivity_over_relaxation_time_by_axis_1e18_per_ohm_m_s": {"best conducting": {"300 K": [0.063, 0.63, 6.4, 48], "600 K": [0.051, 0.51, 5.0, 39], "900 K": [0.04, 0.4, 3.9, 32]}, "second": {"300 K": [0.025, 0.24, 2.0, 9.4], "600 K": [0.013, 0.13, 1.2, 8.3], "900 K": [0.0095, 0.094, 0.91, 7.7]}, "third": {"300 K": [0.011, 0.1, 0.93, 6.9], "600 K": [0.0079, 0.079, 0.77, 6.8], "900 K": [0.0072, 0.072, 0.71, 6.3]}}, "fermi_level_below_the_valence_band_top_eV": {"300 K": [-0.1, -0.04, 0.03, 0.14], "600 K": [-0.28, -0.16, -0.04, 0.12], "900 K": [-0.49, -0.31, -0.12, 0.08]}, "conductivity_mass_in_electron_masses": {"300 K": [0.86, 0.87, 0.92, 1.3], "600 K": [1.2, 1.2, 1.2, 1.6], "900 K": [1.5, 1.5, 1.5, 1.8]}, "seebeck_mass_in_electron_masses": {"300 K": [2.2, 2.3, 2.3, 1.9], "600 K": [2.2, 2.2, 2.2, 2.0], "900 K": [2.2, 2.2, 2.2, 2.2]}, "highest_power_factor_over_relaxation_time_1e10_W_per_m_K2_s": {"300 K": 15, "600 K": 27, "900 K": 39}, "doping_at_that_power_factor_per_cm3": {"300 K": 2e+20, "600 K": 4e+20, "900 K": 8e+20}, "seebeck_coefficient_at_that_power_factor_microvolt_per_K": {"300 K": 162, "600 K": 175, "900 K": 172}, "gap_of_these_bands_eV": 1.84}, "ground_state": {"method": "r²SCAN", "program": "dft", "energy_above_hull_meV_per_atom": 56, "magnetic_order": "none"}, "notes_on_the_results": {"notes": ["The bands are r²SCAN's, corrected by a fit to HSE06's own levels at 49 k-points. Near the edges the fit misses a point that is left out of it by about 2 meV, on average.", "The bands have a gap of 1.84 eV, against a gap of 1.53 eV in r²SCAN with spin–orbit coupling.", "Within 0.3 eV of their top, the valence bands have maxima at Γ (one valley), at the zone-boundary point k = (1, 0, 0) (one valley, 0.03 eV lower) and at Γ (one valley, 0.22 eV lower). Here k is in the reciprocal axes of the conventional cell. Valleys with a barrier of under 15 meV between them count as one."]}, "run_times": {"this_property": ["r²SCAN+SOC single point with band energies, 7 runs (7 atoms, 60 k-points): from 5 s (bands at 13 k-points) to 25 s (bands at 94 k-points) on 16 vCPUs (Intel Xeon), summing to 1.9 min.", "r²SCAN+SOC single point with band energies (7 atoms, 60 k-points, bands at 3 k-points): 17 s on 4 vCPUs (Intel Xeon).", "Gaussian-process model of a hybrid's correction to the bands, 3 runs: 2 s each on 4 vCPUs (Intel Xeon), summing to 6 s.", "HSE06+SOC single point with band energies, 2 runs (7 atoms, 36 k-points, light settings): 73 s (bands at 16 k-points) and 83 s (bands at 20 k-points) on 16 vCPUs (Intel Xeon).", "BoltzTraP2, band interpolation and Boltzmann transport (7 atoms, 6 bands, 416 irreducible k-points): 6 s on 4 vCPUs (Intel Xeon).", "BoltzTraP2, band interpolation and search for valleys (7 atoms, 6 bands, 416 irreducible k-points): 4 s on 4 vCPUs (Intel Xeon).", "Together these used 73 vCPU-minutes."]}}